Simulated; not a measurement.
{"formula": "Ir2Si3", "space_group": "P6_3/mmc", "property": "plasma frequency and Fermi velocity", "method": {"name": "r²SCAN", "program": "The DFT code and BoltzTraP2 26.3.1", "known_error": "In our tests on 28 metals, its plasma frequencies missed the measured ones by 13% in the median and were mostly too high, most of all in the magnets Fe and FeSn, at 1.7 and 2.6 times the measured."}, "notes": ["BoltzTraP2 interpolated the bands from 132 irreducible k-points. The sums over the Fermi surface are at 300 K, without spin–orbit coupling. The plasma frequency is Drude's, unscreened. All electrons are taken to have one mean free path λ, which isn't calculated. Correlations that make electrons heavier are left out."], "values": {"plasma_frequency_eV": 5.86, "rms_fermi_velocity_1e5_m_per_s": 8.25, "resistivity_times_mean_free_path_1e-16_ohm_m2": 12.3, "lowest_plasma_frequency_eV": 4.34, "highest_plasma_frequency_eV": 6.48, "resistivity_times_mean_free_path_along_best_axis_1e-16_ohm_m2": 10.2, "resistivity_times_mean_free_path_along_worst_axis_1e-16_ohm_m2": 21.4}, "structure": {"cell": {"a": 3.779, "c": 12.289}, "sites": [["Ir", "4f", "1/3", "2/3", 0.1385], ["Si", "2b", 0, 0, 0.25], ["Si", "4f", "1/3", "2/3", 0.5591]], "relaxed_in": "r²SCAN", "starting_structure": "a calculated one from the Alexandria database"}, "ground_state": {"method": "r²SCAN", "program": "dft", "energy_above_hull_meV_per_atom": 111, "magnetic_order": "none"}, "notes_on_the_results": {"notes": ["The plasma frequency is 6.48 eV in the ab plane and 4.34 along c, with a root mean square of 5.86. On their own k-mesh, these sums have 0.29 states per eV and atom at the Fermi level.", "The resistivity times λ is 10.2 × 10⁻¹⁶ Ω m² in the ab plane and 21.4 along c, with a harmonic mean of 12.3."]}, "run_times": {"this_property": ["r²SCAN single point with band energies, 3 runs (10 atoms, 484 k-points): from 11 s (bands at 132 k-points) to 20 s (bands at 320 k-points) on 4 vCPUs, summing to 44 s.", "BoltzTraP2, band interpolation and Boltzmann transport, 2 runs (10 atoms, 8 bands): 12 s (57 irreducible k-points) and 12 s (132 irreducible k-points) on 4 vCPUs (AMD EPYC).", "Together these used 4.5 vCPU-minutes."]}}